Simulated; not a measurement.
{"formula": "CaPd4CuSn2", "space_group": "R-3m", "property": "electric field gradients and quadrupole couplings", "method": {"name": "r²SCAN", "program": "our DFT code", "known_error": "In our tests on 74 crystals, 83 quadrupole couplings of various elements lay typically 10% from the measured ones, and within 25% four times in five, though small ones can be far off."}, "notes": ["The gradients are for atoms at rest. Vzz is the tensor's principal value of largest size. A coupling is the size of eQVzz/h, for the isotope's tabulated quadrupole moment Q (Stone, IAEA, INDC(NDS)-0833, 2021). A site's number counts its element's sites in the structure's order.", "Spin–orbit coupling is left out, which can move the gradients at and beside Sn. In our tests it moved some heavy elements' by next to nothing, and Bi's in Bi₂Se₃ by over half."], "caution": "Some of these results are doubtful; see the notes after them.", "structure": {"cell": {"a": 4.506, "c": 24.533}, "sites": [["Ca", "3a", 0, 0, 0], ["Pd", "6c", 0, 0, 0.1304], ["Pd", "6c", 0, 0, 0.3979], ["Cu", "3b", 0, 0, 0.5], ["Sn", "6c", 0, 0, 0.2424]], "relaxed_in": "r²SCAN", "starting_structure": "a calculated one from the Alexandria database"}, "values": {"sites": {"Ca": {"Vzz_1e21_V_per_m2": -1.16, "asymmetry": 0.0, "isotope": "43Ca", "quadrupole_coupling_size_MHz": 1.14, "highest_NQR_line_MHz": 0.244}, "Pd1": {"Vzz_1e21_V_per_m2": 3.27, "asymmetry": 0.0, "isotope": "105Pd", "quadrupole_coupling_size_MHz": 52.1, "highest_NQR_line_MHz": 15.6}, "Pd2": {"Vzz_1e21_V_per_m2": 1.71, "asymmetry": 0.0, "isotope": "105Pd", "quadrupole_coupling_size_MHz": 27.3, "highest_NQR_line_MHz": 8.2}, "Cu": {"Vzz_1e21_V_per_m2": -1.38, "asymmetry": 0.0, "Vzz_axis": "along c (towards a neighbouring Pd)", "isotope": "63Cu", "quadrupole_coupling_size_MHz": 7.37, "highest_NQR_line_MHz": 3.68}, "Sn": {"Vzz_1e21_V_per_m2": 9.99, "asymmetry": 0.0}}}, "ground_state": {"method": "r²SCAN", "program": "our DFT code", "energy_above_hull_meV_per_atom": 49, "magnetic_order": "none"}, "notes_on_the_results": {"notes": ["By Löwdin's projections, Cu's d orbitals hold 9.79 electrons, and dxy + dx²−y² − (dxz + dyz)/2 − dz² is +0.01, with z along the axis of Vzz. These counts move charge from anions to cations, so they compare only between sites with like neighbours, and to about 0.03 electron. A positive imbalance makes Vzz more positive, but uneven p orbitals, which aren't counted, often outweigh it.", "The gradient at Pd1 and Pd2 is what is left of large parts that cancel. In our repeats of gradients over 0.3 × 10²¹ V/m² that passed our other checks, our DFT code's and VASP's sizes differed by over a quarter at 3 of 36 sites of Pd and 12 of 55 of Pt.", "At Ca, Pd1, Pd2 and Sn, a coarser mesh of k-points may change the gradient by up to a quarter, or by 0.04 × 10²¹ V/m² where it is small."]}, "run_times": {"this_property": ["Our DFT code, r²SCAN single point with electric field gradients (8 atoms, 2,916 k-points): 17 s on 16 vCPUs (AMD EPYC).", "Our DFT code, r²SCAN single point with electric field gradients (8 atoms, 1,372 k-points): 41 s on 4 vCPUs (Intel Xeon).", "Our DFT code, r²SCAN single point (8 atoms, 722 k-points): 30 s on 4 vCPUs (AMD EPYC).", "Together these used 9.3 vCPU-minutes."]}}